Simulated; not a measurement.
{"formula": "SrRhZnIn", "space_group": "R3m", "property": "orbital make-up of the electronic states", "method": {"name": "r²SCAN, with Löwdin's projections of the states", "program": "our DFT code", "known_error": "In our tests on 61 crystals, our DFT code and VASP agreed within 0.05 eV on a centre and 1 point on a share nine times in ten, but another choice of orbitals often changes a share by 10 to 60% of itself, and typically moves a centre by 0.1 eV, or by 0.3 for an early metal's d and 0.7 for a metal's p."}, "notes": ["Our DFT code projects the states on free atoms' orbitals, made orthogonal by Löwdin's method, and our own script averages over energy, so counts and shares are approximate.", "A shell's centre is the mean energy of the middle 80% of its filled states, over all its element's atoms, and its marks are the means around their 10% and 90% points. Its count includes its share of the bonds, so a formally empty shell has one too.", "In our tests against measurement (in arXiv:1505.05245 and arXiv:2007.11150), r²SCAN put the d states of Zn and Cd 1.6 to 3.2 eV too high.", "Energies are from the Fermi level, and states are counted down to −12 eV, or −17 for Zn 3d, In 5s and In 5p. A shell may have gaps between its marks, so its centre is a mean and needn't be a level. Weight in a distant band can pull a mark far out, and the centre too.", "Densities of states are of both spins, and are converged to about 5%, except beside narrow peaks and in dips. Those at the Fermi level are averaged over about 0.1 eV, so beside a steep edge they take in its tail.", "The rest of the states lies in shells that aren't named, such as most elements' outer s, or in no orbital, as between the atoms. Most metals' empty p shells aren't projected on, so their neighbours' counts and shares take in part of that weight.", "The empty d shell of Sr is projected on for the shares, and not for the counts.", "The d shell of Sr is wide enough to take in part of the neighbours' states, so its weight at the Fermi level can be too high.", "These states are calculated without spin–orbit coupling, which would split In 5p."], "structure": {"cell": {"a": 4.395, "c": 17.452}, "sites": [["Sr", "3a", 0, 0, 0], ["Rh", "3a", 0, 0, 0.2013], ["Zn", "3a", 0, 0, 0.5427], ["In", "3a", 0, 0, 0.8046]], "relaxed_in": "r²SCAN", "starting_structure": "a calculated one from the Alexandria database"}, "values": {"filled_shells": {"Rh 4d": {"electrons_per_atom": 8.8, "centre_eV": -1.94, "lower_mark_eV": -3.5, "upper_mark_eV": -1.0}, "Zn 3d": {"electrons_per_atom": 10.0, "centre_eV": -7.27, "lower_mark_eV": -7.5, "upper_mark_eV": -7.1}, "In 5s": {"electrons_per_atom": 1.5, "centre_eV": -5.5, "lower_mark_eV": -7.8, "upper_mark_eV": -1.5}, "In 5p": {"electrons_per_atom": 2.5, "centre_eV": -2.29, "lower_mark_eV": -5.5, "upper_mark_eV": -0.2}}, "states_at_the_fermi_level_per_eV_per_atom": 0.75, "mean_states_per_eV_per_atom_in_ranges_from_the_fermi_level": {"−1.5 to 0 eV": 0.64, "−0.3 to 0 eV": 0.58, "0 to 0.3 eV": 0.55, "0 to 1.5 eV": 0.53}, "shares_at_the_fermi_level_percent": {"In 5p": 42, "Rh 4d": 22, "Sr 4d": 19, "In 5s": 2, "the rest": 15}, "states_at_the_fermi_level_per_eV_per_atom_of_its_element": {"Sr 4d": 0.59, "Rh 4d": 0.66, "Zn 3d": 0.015, "In 5s": 0.046, "In 5p": 1.27}}, "ground_state": {"method": "r²SCAN", "program": "our DFT code", "energy_above_hull_meV_per_atom": 86, "magnetic_order": "none"}, "notes_on_the_results": {"notes": ["Within 1.5 eV of the Fermi level the density of states, per eV and atom and averaged over about 0.1 eV, is highest (1.23) at the lower end of that range. Within 1.5 eV of the Fermi level it is lowest (0.31) at +1.40 eV."]}, "run_times": {"this_property": ["Our DFT code, r²SCAN single point with density of states, 2 runs (4 atoms, 10×10×10 k-mesh, 18×18×18 k-mesh for the density of states): 14 to 20 s each on 16 vCPUs (AMD EPYC).", "Of these, the runs added for the analysis of the shells (methods run: r²SCAN) used 3.7 vCPU-minutes.", "Of these, the runs added for the analysis of the Fermi level (methods run: r²SCAN) used 5.3 vCPU-minutes.", "A calculation may also rest on runs that weren't added for it."]}}